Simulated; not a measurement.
{"formula": "Ca3TaNb3N8", "space_group": "R-3m", "property": "band gap", "method": {"name": "HSE06, without phonons or spin–orbit coupling, but for the values that name the coupling", "program": "dft", "known_error": "In our tests HSE06 closed several narrow gaps, of up to 0.3 eV, and an optical one of 0.75 eV. A zero can also be false where the real crystal has a lower symmetry."}, "notes": ["The calculation keeps the crystal's symmetry, so it could miss a gap that needs orbitals or charges to order, or atoms to pair."], "values": {"band_gap_eV": 0.0, "band_gap_with_spin_orbit_eV": 0.0}, "structure": {"cell": {"a": 6.26, "c": 16.848}, "sites": [["Ca", "9d", 0.5, 0, 0.5], ["Ta", "3a", 0, 0, 0], ["Nb", "9e", 0.5, 0, 0], ["N", "6c", 0, 0, 0.2609], ["N", "18h", 0.1636, 0.8364, 0.0669]], "relaxed_in": "r²SCAN", "starting_structure": "a calculated one from the Alexandria database"}, "ground_state": {"method": "r²SCAN", "program": "dft", "energy_above_hull_meV_per_atom": 37, "band_gap_eV": 0.0, "band_gap_with_spin_orbit_eV": 0.0, "magnetic_order": "none"}, "notes_on_the_results": {"notes": ["When HSE06 is made self-consistent with spin–orbit coupling, there is still no gap."]}, "run_times": {"this_property": ["HSE06 single point with band energies (15 atoms, 108 k-points, bands at 6 k-points): 39 s on 16 vCPUs (AMD EPYC).", "HSE06 single point (15 atoms, 108 k-points): 19 s on 16 vCPUs (AMD EPYC).", "r²SCAN+SOC single point with band energies (15 atoms, 162 k-points, with a search for the band edges over many further k-points): 24 s on 16 vCPUs (AMD EPYC).", "HSE06+SOC single point with band energies (15 atoms, 108 k-points, bands at 3 k-points): 3.9 min on 32 vCPUs (AMD EPYC).", "Together these used 2.4 vCPU-hours."]}}